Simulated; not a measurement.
{"formula": "BaBe2Si2O7", "space_group": "Pmn2_1", "property": "point defect", "of": {"defect": "interstitial H"}, "method": {"name": "HSE06 supercell at one k-point, with the atoms held where r²SCAN left them after a search in PBEsol, and corrected for its size", "program": "VASP 6.6.1, with our DFT code for the band gap and the permittivities, and pydefect 0.10.1 for the correction", "known_error": "Hydrogen's levels were 0.09 eV from measured ones on average in eight semiconductors, though in wide gaps it came out deep where a shallow state is also seen."}, "notes": ["Charges from +1 to −1 were calculated, in a supercell of 96 atoms whose images lie 9.8 Å apart. There, at one mean-value k-point, away from Γ, VASP relaxed eleven defect structures with PBEsol, and then, with r²SCAN, the best at each charge that the defect held. A relaxation stops, often at its first step in the second functional, once it is predicted to gain under 4 meV more in the first or 8 meV in the second, and that gain is counted. One that runs out of steps may have up to 50 meV left. The size correction (after Kumagai and Oba) uses a static permittivity of 8.7 to 9.5 by axis.", "Only its likeliest places were calculated, so a lower one may have been missed. Only the nearest neighbours are listed, so longer bonds may be left out.", "The remaining notes are on the crystal's structure and ground state.", "The gap in r²SCAN is typically 20 to 30% too narrow, by our tests."], "caution": "Some of these results are doubtful; see the notes after them.", "values": {"host_band_gap_eV": 7.64, "stable_charges": [1, -1], "transition_levels": [{"charges": "+1/-1", "above_valence_band_eV": 4.8, "below_conduction_band_eV": 2.83}]}, "structure": {"cell": {"a": 11.648, "b": 4.918, "c": 4.675}, "sites": [["Ba", "2a", 0, 0.2027, 0], ["Be", "4b", 0.2491, 0.8308, 0.007], ["Si", "4b", 0.1285, 0.675, 0.5209], ["O", "2a", 0, 0.7751, 0.4093], ["O", "4b", 0.133, 0.7302, 0.8603], ["O", "4b", 0.1394, 0.3553, 0.4522], ["O", "4b", 0.2231, 0.8663, 0.3579]], "relaxed_in": "r²SCAN", "starting_structure": "a measured one from the Crystallography Open Database"}, "ground_state": {"method": "r²SCAN", "program": "our DFT code", "energy_above_hull_meV_per_atom": 0, "magnetic_order": "none"}, "notes_on_the_results": {"notes": ["VASP then ran HSE06 on three of the defect's structures and on the perfect cell, with the atoms held. Those are the states that were stable in r²SCAN or might become so, and the hybrid hasn't tested any other charge. The valence-band top is the perfect cell's highest level, moved by r²SCAN's step from its k-point to the true top, and the gap of 7.6 eV is HSE06's by our DFT code.", "As the Fermi level rises through the gap, the defect's charge goes from +1 to −1. (+1/−1) lies 4.80 eV above the valence-band top and 2.83 eV below the conduction-band bottom. It takes more than one electron at once (negative U), and there the charge 0 lies 1.10 eV higher.", "Counting from the valence-band top, the study from r²SCAN's energies, in the same gap, has (+1/−1) at 4.78 eV.", "At a charge of +1, it has 1 O at 0.98 Å. At a charge of −1, it has 1 Si at 1.54 Å.", "HSE06 often makes so wide a gap too narrow, by a few tenths of an eV or, in the widest, by over 2 eV, so levels may lie further from one edge or both than is given, and one just inside the true gap may be missed."]}, "run_times": {"this_property": ["Our DFT code, r²SCAN single point (24 atoms, 32 k-points): 13 s on 4 vCPUs (AMD EPYC).", "Our DFT code, HSE06 single point with band energies (24 atoms, 18 k-points, bands at 2 k-points): 61 s on 16 vCPUs (AMD EPYC).", "Our DFT code, r²SCAN single point with band energies (24 atoms, 72 k-points, bands at 4 k-points): 24 s on 4 vCPUs (AMD EPYC).", "Our DFT code, r²SCAN DFPT Γ-point phonons, permittivity and Born charges with their ground state (24 atoms, 32 k-points, further k-points of its own for the field's response): 42 s on 16 vCPUs (AMD EPYC).", "pydefect, finite-size charge corrections, 13 runs: 2 to 3 s each on 4 vCPUs, summing to 36 s.", "Its runs, timed or not, include those on the perfect crystal, and the semilocal search for the defect's structures."]}}